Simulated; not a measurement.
{"formula": "W3.75V1.25Si3", "space_group": "I4/mcm", "property": "random alloy", "of": {"alloy": "(W1-xVx)5Si3", "x": 0.25}, "method": {"name": "r²SCAN on a special quasirandom cell of 64 atoms, at 0 K and without the entropy of mixing", "program": "The DFT code, and icet 4.0 for the arrangement", "known_error": "We have no test on such alloys, and in our tests on eight alloys of two metals, the mixing energy missed the measured or fitted one by 17 meV per atom on average, and by 48 in Cu–Au."}, "notes": ["Neither end member was found to have moments, and the cell was calculated without spin.", "V is spread evenly over 2 kinds of site, though real atoms may prefer one.", "The formation energy is relative to bcc W, bcc V and diamond Si."], "structure": {"cell": {"a": 9.545, "c": 4.892}, "sites": [[{"W": 0.75, "V": 0.25}, "4b", 0, 0.5, 0.25], [{"W": 0.75, "V": 0.25}, "16k", 0.0755, 0.2241, 0], ["Si", "4a", 0, 0, 0.25], ["Si", "8h", 0.1674, 0.6674, 0]], "relaxed_in": "r²SCAN", "starting_structure": "one between the relaxed W5Si3 and V5Si3, both begun in the structure of W5Si3, which is a calculated one from the Materials Project"}, "values": {"mixing_energy_meV_per_atom": -33.7, "interaction_parameter_eV_per_shared_site": -0.288, "formation_energy_eV_per_atom": -0.307, "density_g_per_cm3": 12.48, "volume_Å3_per_atom": 13.93, "volume_above_vegards_law_percent": 0.1}, "ground_state": {"method": "r²SCAN", "program": "dft", "energy_above_hull_meV_per_atom": 17}, "notes_on_the_results": {"notes": ["Among measured and predicted phases the hull is of VW4Si3 (I4/mcm) and V5W5Si6 (Amm2), and lies 51 meV per atom below the end members in this structure, from which the mixing energy is taken.", "The mixing energy takes the end members on the cell's own k-points, and would be −33.6 meV per atom with them on their usual meshes. In our tests on small cells of metals, the k-points left errors of up to 4 meV per atom in the mixing energy.", "The structure is the supercell's average, in W5Si3's symmetry, and the atoms lie up to 0.10 Å from its sites. A learned potential took the relaxation's first steps, and DFT finished it."]}, "run_times": {"this_property": ["r²SCAN single point, 5 runs (16 atoms): from 12 s (45 k-points, spin-polarised) to 18 s (160 k-points, light settings) on 4 vCPUs, summing to 76 s.", "r²SCAN relaxation, 2 runs (16 atoms, 4 steps): 20 s (160 k-points) and 30 s (375 k-points) on 4 vCPUs (Intel Xeon 6975P-C).", "r²SCAN single point with band energies (16 atoms, 192 k-points, bands at 129 k-points): 23 s on 4 vCPUs (AMD EPYC 9R45).", "r²SCAN single point with density of states (16 atoms, 81 k-points, 648-point k-mesh for the density of states): 31 s on 4 vCPUs (Intel Xeon Platinum 8259CL).", "r²SCAN+SOC single point with density of states (16 atoms, 81 k-points, 648-point k-mesh for the density of states): 45 s on 4 vCPUs (AMD EPYC 9R45).", "The learned potential PET-OMat, first guess at the structure, which DFT may not use (16 atoms): 12 s on 4 vCPUs (Intel Xeon).", "r²SCAN single point, 6 runs (16 atoms): from 8 s (160 k-points, light settings) to 29 s (160 k-points, spin-polarised, light settings) on 4 vCPUs (Intel Xeon), summing to 1.9 min.", "r²SCAN single point, 13 runs: from 7 s (16 atoms, 160 k-points, spin-polarised, light settings) to 3.9 min (64 atoms, 120 k-points) on 16 vCPUs, summing to 7.8 min.", "r²SCAN relaxation, 2 runs: 12 s (16 atoms, 180 k-points, 6 steps) and 5.0 min (64 atoms, 48 k-points, 5 steps) on 16 vCPUs (Intel Xeon).", "r²SCAN single point with band energies (16 atoms, 320 k-points, bands at 129 k-points): 17 s on 16 vCPUs (Intel Xeon).", "The learned potential PET-MAD, relaxations of the shaken end members, with the choice of their supercell (64 atoms): 43 s on 4 vCPUs (AMD EPYC).", "icet and the learned potential PET-MAD, search for a special quasirandom structure, and its relaxation to start DFT from (64 atoms): 41 s on 4 vCPUs (AMD EPYC).", "Together these used 4.0 vCPU-hours.", "Of these, the runs added for a random alloy's supercell (methods run: r²SCAN, a learned potential) used 4.0 vCPU-hours.", "A calculation may also rest on runs that weren't added for it.", "Its runs, timed or not, include those on its pure end members."]}}